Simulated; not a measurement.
{"formula": "Ti3PdZn2", "space_group": "Pmmm", "property": "altermagnetism and spin splitting", "method": {"name": "r²SCAN", "program": "dft", "known_error": "Its classing of a given order agreed with a second analysis for all 137 antiferromagnets in our tests, so it is as sure as the calculated order and structure."}, "notes": ["These values belong to the calculated collinear order, which may well not be the real one, and another order would have others.", "In the calculated order, spins are parallel out to 2.83 Å, and opposed in all of the Ti1–Ti1 pairs at 3.90 Å and in all of the Ti2–Ti2 pairs at 3.90 Å. An element's sites are numbered as they come in the structure. The real crystal's pattern can be another.", "The remaining notes are on the crystal's structure and ground state.", "r²SCAN can give a metal moments that are too large, or that the real one lacks, and can choose the wrong order."], "caution": "The crystal's structure or ground state is in some doubt; see the notes after the results.", "structure": {"cell": {"a": 2.809, "b": 3.895, "c": 8.441}, "sites": [["Ti", "1a", 0, 0, 0], ["Ti", "2q", 0, 0, 0.3326], ["Pd", "1h", 0.5, 0.5, 0.5], ["Zn", "2t", 0.5, 0.5, 0.1675]], "relaxed_in": "r²SCAN", "starting_structure": "a calculated one from the Alexandria database"}, "values": {"is_altermagnet": false, "largest_spin_moment_within_a_sphere_μB": 0.74}, "ground_state": {"method": "r²SCAN", "program": "dft", "energy_above_hull_meV_per_atom": 26, "magnetic_order": "antiferromagnetic"}, "notes_on_the_results": {"notes": ["It isn't an altermagnet, since a translation takes one spin's atoms to the other's, which makes the two spins' bands the same at every k-point. None of the orders that were searched is one.", "The remaining notes are on the crystal's structure and ground state.", "The crystal's relaxation began in space group P4/mmm with 6 atoms in the primitive cell, and didn't keep that symmetry.", "Against the structure on which the magnetic orders were first compared, the lowest one's relaxation strains the crystal by up to 19.0%."]}}